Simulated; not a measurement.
{"formula": "Ti5Si3", "space_group": "P6_3/mcm", "property": "lattice thermal conductivity", "of": {"temperature_K": 300}, "method": {"name": "the phonons' Boltzmann equation with three-phonon, four-phonon and isotope scattering but none by electrons, and wave-like tunnelling between branches, on forces from r²SCAN", "program": "The DFT code, phono3py 4.13 and FourPhonon 1.3, with our own scripts for the force constants", "known_error": "In our test on six metals, against the lattice's part in published calculations that have the electrons' scattering, three came within 15% and three were about 2 to 4 times too high, and four carbides and nitrides that we checked for their high values were 4 to 9 times too high."}, "notes": ["The conductivity is a mean over directions, for the perfect lattice as it is at 0 K, whether or not that survives to this temperature.", "The force constants were fitted to the forces in 54 randomly displaced supercells, without the long-range forces of Born charges, which need a gap.", "In r²SCAN the crystal has no gap, or one of under 0.1 eV. Heat that electrons carry, which is most of a good metal's, is left out, and so is their scattering of phonons. In our test, InAs, InSb and black phosphorus, whose calculated gaps are under 0.1 eV, came within 13% of their measured conductivities. Cu, TiC and θ-TaN came within 15% of the lattice's part in published calculations that have that scattering, but W was 4 times as high. Al was about 2 to 3.5 times as high as published even without it.", "The strongest bonds set the cubic forces' share, which says little of a loosely held atom.", "The carriers' medians are weighted by the heat that each mode carries, and that of the free path needn't be the product of the other two. These medians follow whichever modes still carry the heat, so more scattering can raise them.", "Branches are counted from the lowest at each wavevector.", "The phonons' mesh has 441 wavevectors, and a listed mode's share of the heat is that of all its equivalent wavevectors together. The modes nearest Γ also stand for the longer waves that the mesh misses, so their shares, and those of the lowest frequencies, depend on the mesh.", "Tunnelling between branches is in the conductivity, and is left out of the shares of the heat and of the medians. Tunnelling isn't calculated again for any figure in grains, with one isotope or without four-phonon scattering.", "The grains' walls are taken to scatter every phonon.", "The heat capacity and the diffusivity too are the vibrations' alone.", "The supercells' electrons are smeared by 0.2 eV, which weakens any anomaly that comes from the Fermi surface.", "Wavevectors q are in the reciprocal axes of the conventional cell."], "values": {"conductivity_W_per_m_K": 16, "conductivity_by_axis_W_per_m_K": {"a": 14, "b": 14, "c": 19}, "isotopically_pure_conductivity_W_per_m_K": 17, "conductivity_in_100_nm_grains_W_per_m_K": 9.5, "lattice_thermal_diffusivity_mm2_per_s": 6.7, "isochoric_heat_capacity_MJ_per_m3_K": 2.34, "heat_carriers": {"median_free_path_nm": 54, "median_speed_km_per_s": 4.2, "median_lifetime_ps": 14, "percent_of_heat_capacity_that_carries_half_the_heat": 1.3}, "frequency_below_which_heat_is_carried_cm-1": {"50%": 103, "90%": 239}, "percent_of_heat_by_frequency_cm-1": {"0 to 50": 12, "50 to 100": 34, "100 to 150": 25, "150 to 200": 13, "200 to 250": 7, "250 to 300": 5, "over 300": 4}, "percent_of_heat_by_branch": {"1": 21, "2": 20, "3": 21, "4": 4, "5": 6, "6": 2, "7 to 48": 26}, "modes_that_carry_the_most_heat": [{"branch": 3, "at": "q = (1/7, 0, 1/9)", "equivalent_wavevectors": 12, "frequency_cm-1": 79, "speed_km_per_s": 7.2, "lifetime_ps": 27, "percent_of_heat": 6.5}, {"branch": 3, "at": "q = (1/7, 0, 0)", "equivalent_wavevectors": 6, "frequency_cm-1": 60, "speed_km_per_s": 7.9, "lifetime_ps": 38, "percent_of_heat": 6.2}, {"branch": 2, "at": "q = (1/7, 0, 0)", "equivalent_wavevectors": 6, "frequency_cm-1": 35, "speed_km_per_s": 4.7, "lifetime_ps": 62, "percent_of_heat": 3.6}, {"branch": 1, "at": "q = (1/7, 0, 1/9)", "equivalent_wavevectors": 12, "frequency_cm-1": 48, "speed_km_per_s": 4.5, "lifetime_ps": 33, "percent_of_heat": 3.2}, {"branch": 1, "at": "q = (1/7, 0, 0)", "equivalent_wavevectors": 6, "frequency_cm-1": 34, "speed_km_per_s": 4.6, "lifetime_ps": 51, "percent_of_heat": 2.8}, {"branch": 2, "at": "q = (1/7, 0, 1/9)", "equivalent_wavevectors": 12, "frequency_cm-1": 53, "speed_km_per_s": 5.0, "lifetime_ps": 24, "percent_of_heat": 2.8}, {"branch": 3, "at": "q = (0, 0, 1/9)", "equivalent_wavevectors": 2, "frequency_cm-1": 58, "speed_km_per_s": 7.8, "lifetime_ps": 32, "percent_of_heat": 1.9}, {"branch": 3, "at": "q = (1/7, 1/7, 0)", "equivalent_wavevectors": 6, "frequency_cm-1": 101, "speed_km_per_s": 7.1, "lifetime_ps": 18, "percent_of_heat": 1.8}], "heat_capacity_weighted_anharmonic_linewidth_percent_of_frequency": 0.51, "cubic_forces_at_classical_thermal_displacements_percent_of_harmonic": 12, "four_phonon_percent_of_heat_carrying_phonons_scattering": 4, "tunnelling_percent_of_conductivity": 2}, "measured": ["Measured: thermal conductivity 15.2 W/(m K) (298 K)."], "structure": {"cell": {"a": 7.446, "c": 5.109}, "sites": [["Ti", "4d", "1/3", "2/3", 0], ["Ti", "6g", 0.2505, 0, 0.25], ["Si", "6g", 0.608, 0, 0.25]], "relaxed_in": "r²SCAN", "starting_structure": "a measured one from the Crystallography Open Database"}, "ground_state": {"method": "r²SCAN", "program": "dft", "energy_above_hull_meV_per_atom": 0, "magnetic_order": "none"}, "notes_on_the_results": {"notes": ["The conductivity would be 4% higher without four-phonon scattering, and 1% lower in the relaxation-time approximation.", "Our own correction for the longest sound waves, which phono3py's mesh samples poorly, gives 13% of the conductivity.", "A separate calculation of its harmonic spectrum, by frozen waves, found no imaginary mode at its own wavevectors."]}, "run_times": {"this_property": ["Drawing of randomly displaced supercells: 1 s on 4 vCPUs (Intel Xeon).", "r²SCAN single point, 58 runs: from 22 s (48 atoms, 24 k-points) to 5.5 min (80 atoms, 16 k-points) on 16 vCPUs, summing to 90 min.", "phono3py and FourPhonon, phonon Boltzmann transport with three-phonon scattering and randomly sampled four-phonon processes, after a fit of force constants to given forces (16 atoms, 441 three-phonon q-points): 1.9 min on 16 vCPUs (Intel Xeon).", "Together these used 25 vCPU-hours."]}}